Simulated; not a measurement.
{"formula": "Hf7ZrO16", "space_group": "I-4m2", "property": "Seebeck coefficient against doping and temperature", "of": {"carriers": "electrons"}, "method": {"name": "Boltzmann equation at a constant relaxation time, on r²SCAN's bands with spin–orbit coupling", "program": "The DFT code and BoltzTraP2 26.3.1"}, "notes": ["BoltzTraP2 interpolated the bands from 125 k-points that symmetry leaves distinct, and misses further points near the edges by about 4 meV.", "Each mass is that of one parabolic band with as many electrons and the same conductivity or Seebeck coefficient.", "The values without an axis are for grains of all orientations side by side.", "While one sign of carrier conducts, the coefficient depends on how the relaxation time changes with energy, and not on its length. The second set of values has scattering in proportion to the density of states, which in doped crystals missed measurements by more, nearly always falling short, and sometimes had the wrong sign.", "The highest power factor is sought among the dopings of 10¹⁷ to 10²¹ per cm³ that give the coefficient the carriers' own sign, and leave the Fermi level within 0.5 eV of the gap.", "Doping only moves the Fermi level in the static crystal's bands, which is crude at 10²¹ per cm³. Phonon drag and polarons are left out, and whether the crystal can be so doped or so heated isn't calculated.", "The remaining notes are on the crystal's structure and ground state.", "The gap in r²SCAN is typically 20 to 30% too narrow, by our tests."], "caution": "Some of these results are doubtful; see the notes after them.", "structure": {"cell": {"a": 7.16, "c": 10.412}, "sites": [["Hf", "2a", 0, 0, 0], ["Hf", "4f", 0, 0.5, 0.0005], ["Hf", "8h", 0.2501, 0.7501, 0.25], ["Zr", "2b", 0, 0, 0.5], ["O", "8i", 0.2484, 0, 0.152], ["O", "8i", 0.2504, 0, 0.9021], ["O", "8i", 0.2503, 0, 0.6521], ["O", "8i", 0.2515, 0, 0.4013]], "relaxed_in": "r²SCAN", "starting_structure": "an ordered model of a disordered alloy, made by putting other elements into a structure from the Materials Project or the Crystallography Open Database and relaxing it with the learned potential PET-OMat"}, "values": {"net_doping_per_cm3": [1e+18, 1e+19, 1e+20, 1e+21], "seebeck_coefficient_microvolt_per_K": {"300 K": [-594, -397, -212, -80], "600 K": [-700, -502, -308, -131], "900 K": [-752, -553, -356, -166]}, "seebeck_coefficient_with_scattering_by_density_of_states_microvolt_per_K": {"300 K": [-512, -316, -136, -21], "600 K": [-619, -421, -228, -62], "900 K": [-681, -483, -286, -102]}, "seebeck_coefficient_by_axis_microvolt_per_K": {"a": {"300 K": [-598, -401, -216, -84], "600 K": [-704, -506, -311, -132], "900 K": [-753, -555, -357, -166]}, "c": {"300 K": [-577, -380, -191, -58], "600 K": [-680, -482, -288, -122], "900 K": [-743, -545, -349, -166]}}, "conductivity_over_relaxation_time_1e18_per_ohm_m_s": {"300 K": [0.019, 0.19, 1.8, 13], "600 K": [0.014, 0.14, 1.3, 10], "900 K": [0.0096, 0.096, 0.94, 7.9]}, "conductivity_over_relaxation_time_by_axis_1e18_per_ohm_m_s": {"a": {"300 K": [0.024, 0.24, 2.3, 17], "600 K": [0.017, 0.17, 1.7, 14], "900 K": [0.012, 0.12, 1.2, 10]}, "c": {"300 K": [0.01, 0.1, 0.94, 5.0], "600 K": [0.0061, 0.061, 0.58, 4.0], "900 K": [0.004, 0.04, 0.39, 3.1]}}, "fermi_level_above_the_conduction_band_bottom_eV": {"300 K": [-0.11, -0.05, 0.02, 0.13], "600 K": [-0.29, -0.17, -0.05, 0.1], "900 K": [-0.51, -0.33, -0.15, 0.05]}, "conductivity_mass_in_electron_masses": {"300 K": [1.5, 1.5, 1.5, 2.1], "600 K": [2.1, 2.1, 2.1, 2.7], "900 K": [2.9, 2.9, 3.0, 3.5]}, "seebeck_mass_in_electron_masses": {"300 K": [2.2, 2.2, 2.3, 2.8], "600 K": [2.5, 2.5, 2.5, 2.5], "900 K": [2.5, 2.5, 2.5, 2.4]}, "highest_power_factor_over_relaxation_time_1e10_W_per_m_K2_s": {"300 K": 9.8, "600 K": 19, "900 K": 22}, "doping_at_that_power_factor_per_cm3": {"300 K": 4e+20, "600 K": 6e+20, "900 K": 8e+20}, "seebeck_coefficient_at_that_power_factor_microvolt_per_K": {"300 K": -124, "600 K": -172, "900 K": -188}, "gap_of_these_bands_eV": 5.1}, "ground_state": {"method": "r²SCAN", "program": "dft", "energy_above_hull_meV_per_atom": 45, "magnetic_order": "none"}, "notes_on_the_results": {"notes": ["The bands have a gap of 5.10 eV, against a gap of 5.10 eV without spin–orbit coupling.", "Within 0.3 eV of their bottom, the conduction bands have minima at Γ (one valley, shared by 2 bands)."], "on_the_method": {"known_error": "In our only tests with gaps over 1 eV in r²SCAN, on three oxides and TiCoSb, whose gaps reach 2.2 eV, it fell short of all 14 measured coefficients, typically by a third."}}, "run_times": {"this_property": ["r²SCAN+SOC single point with band energies, 3 runs (24 atoms, 75 k-points): from 46 s (bands at 21 k-points) to 2.4 min (bands at 114 k-points) on 16 vCPUs (AMD EPYC), summing to 4.0 min.", "BoltzTraP2, band interpolation and Boltzmann transport (24 atoms, 60 bands, 125 irreducible k-points): 9 s on 4 vCPUs (AMD EPYC).", "BoltzTraP2, band interpolation and search for valleys (24 atoms, 60 bands, 125 irreducible k-points): 3 s on 4 vCPUs (AMD EPYC).", "Together these used 65 vCPU-minutes."]}}